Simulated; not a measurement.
{"formula": "HgBF4", "space_group": "C2/m", "property": "relaxed structure and formation energy", "method": {"name": "r²SCAN+rVV10", "program": "dft", "known_error": "On crystals of molecules or chains in our tests, it missed measured formation enthalpies by 0.07 eV per atom and volumes by 3% on average; but in 131 F-rich crystals, r²SCAN+rVV10, mostly without a U, made every volume smaller than the measured one, by 6% on average. Its competing phases and elements may have used any of our builds. Put on one zero, their energies agreed within 0.13 meV per atom in nine of ten, but about one magnetic run in fifty ended in another state."}, "notes": ["A learned potential took the relaxation's first steps, and DFT finished it. No distortion of lower symmetry was looked for, except any that an order of spins or orbitals brings, so the crystal may be unstable against one.", "The values with spin–orbit coupling rest on a further run, with no atom moved. All the others leave it out.", "The hull is built from a list of measured and predicted phases of these elements, in the same method. Most of those were relaxed by a learned potential and then loosely by DFT, which in a few left the potential's cell as it was.", "The cohesive energy is relative to free atoms, and not to free molecules.", "A label such as F1 counts that element's sites, in the structure's order.", "Another structure of this formula may hold other molecules, as an isomer does, and then isn't a form of the same compound.", "In a crystal of molecules, the gap in r²SCAN+rVV10 was typically 35 to 45% narrower than by G₀W₀ in our tests."], "values": {"formation_energy_eV_per_atom": -2.554, "energy_above_hull_meV_per_atom": 0, "cohesive_energy_eV_per_atom": 4.32, "band_gap_eV": 3.36, "gap_is_direct": false, "least_direct_gap_eV": 3.71, "density_g_per_cm3": 5.82, "volume_Å3_per_atom": 13.66, "magnetic_order": "none", "formation_energy_with_spin_orbit_eV_per_atom": -2.545, "band_gap_with_spin_orbit_eV": 3.33, "least_direct_gap_with_spin_orbit_eV": 3.69, "dimensions_of_bonding": 0, "is_polar": false, "nearest_neighbours_Å": {"B–F": 1.38, "Hg–F": 2.27}, "neighbours": {"Hg": "4 F (1 at 2.27, 2 at 2.63 and 1 at 2.65 Å) and 1 Hg at 2.53 Å [HgF₄, all to one side, with angles of 67, 69, 87 and 119°; 2 more F at 2.81 Å]", "B": "4 F (1 at 1.38, 2 at 1.40 and 1 at 1.42 Å)", "F1": "1 B at 1.42 Å and 1 Hg at 2.27 Å (B–F–Hg 151°)", "F2": "1 B at 1.38 Å and 1 Hg at 2.65 Å (B–F–Hg 136°)", "F3": "1 B at 1.40 Å and 1 Hg at 2.63 Å (B–F–Hg 120°)"}, "lowest_mixture_of_other_formulas": [{"formula": "Hg2(BF4)F", "space_group": "Imm2", "share_of_atoms": 0.667, "formation_energy_eV_per_atom": -2.244, "structure_is_from": "Alexandria"}, {"formula": "BF3", "space_group": "P2_1/c", "share_of_atoms": 0.333, "formation_energy_eV_per_atom": -3.015, "structure_is_from": "the Materials Project"}], "energy_above_that_mixture_meV_per_atom": -53}, "structure": {"cell": {"a": 6.861, "b": 6.786, "c": 7.81, "beta": 115.65}, "sites": [["Hg", "4i", 0.0681, 0, 0.1786], ["B", "4i", 0.3926, 0, 0.6811], ["F", "4i", 0.211, 0, 0.5004], ["F", "4i", 0.3172, 0, 0.8192], ["F", "8j", 0.019, 0.3326, 0.6974]], "relaxed_in": "r²SCAN+rVV10", "before_relaxation": {"source": "a guess, made by putting other elements into another crystal's structure, and relaxing or resizing it with learned potentials", "space_group": "C2/m", "cell": {"a": 7.078, "b": 7.001, "c": 7.757, "beta": 116.28}, "sites": [["Hg", "4i", 0.0761, 0, 0.182], ["B", "4i", 0.3919, 0, 0.6896], ["F", "4i", 0.2146, 0, 0.5037], ["F", "4i", 0.3142, 0, 0.8245], ["F", "8j", 0.014, 0.3377, 0.707]]}}, "notes_on_the_results": {"notes": ["Through its 4 F, Hg shares corners with 4 B. Through its 4 F, B shares corners with 4 Hg.", "The strongest bonds, judged by their lengths, form separate Hg₂B₂F₈ groups, and the shortest contact between those is Hg–F at 2.63 Å.", "The formation energy is relative to solid Hg, α-rhombohedral B and F₂ molecules.", "Another structure of this formula, one built by analogy with a form of NaBF₄, in space group P-1, lies 1 meV per atom below the crystal, which counts as a tie, and its volume is about 2% smaller.", "No moments survive from a start with parallel spins.", "The band gap is indirect, from a point near k = (0, 0.7, 0.5) to the zone-boundary point k = (0, 0, 0.5). The least direct gap lies at the zone-boundary point k = (0, 0, 0.5). Here k is in the reciprocal axes of the conventional cell."]}, "run_times": {"relaxation_and_ground_state": ["The learned potential PET-MAD, first guess at the structure, which DFT may not use (12 atoms): 7 s on 4 vCPUs (AMD EPYC).", "r²SCAN+rVV10 single point, 2 runs (12 atoms): 14 s (75 k-points, spin-polarised) and 15 s (36 k-points) on 4 vCPUs (Intel Xeon).", "r²SCAN+rVV10 relaxation, 2 runs (12 atoms): 8 s (243 k-points, 2 steps) and 16 s (75 k-points, 12 steps) on 16 vCPUs (Intel Xeon).", "r²SCAN+rVV10 single point with band energies (12 atoms, 75 k-points, bands at 91 k-points): 7 s on 16 vCPUs (Intel Xeon).", "r²SCAN+rVV10 single point with band energies (12 atoms, 75 k-points, bands at 21 k-points): 14 s on 4 vCPUs (Intel Xeon).", "r²SCAN+rVV10+SOC single point with band energies (12 atoms, 36 k-points, bands at 12 k-points): 8 s on 16 vCPUs (Intel Xeon).", "Together these used 14 vCPU-minutes."]}}